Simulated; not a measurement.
{"film": "amorphous Zn₂SiO₄", "guest": "K", "method": "Plane-wave PAW DFT in our DFT code, at Γ, in fixed periodic cells with one added atom of the guest. Many starts were proposed by a learned potential, and r²SCAN found every structure here, with a cutoff of 330 eV, coarse grids and a held total spin. Energies are single points at those structures, with a free spin and the program's search for lower electronic states, in r²SCAN, r²SCAN+rVV10 and PBEsol at 570 eV, and in HSE06 and DD-PBE0 at 510 eV. (The cutoffs are smooth, and the program's warnings quote their upper ends, 10% higher.) Another method may prefer another site, spin or path than r²SCAN's. DD-PBE0 is PBE0 with 1/ε∞ of exact exchange, here 0.32. A full shell with a wide gap was tested for a magnetic state only in r²SCAN. There is no spin–orbit coupling, and no thermal or zero-point term. A cell's highest filled and lowest empty Kohn–Sham levels are given where they lie at the guest, shifted for its images, which can put them outside the gap.", "cells": "The film is modelled by 5 periodic cells, with no surface, which were chosen from 8 for a low energy and a wide gap. They were quenched from the melt, with springs to keep hot anions from pairing: 5 by the learned potential NEP89, under 1 GPa, at a median of about 8 K/ps. The learned potential PET-MAD-S 1.6 then annealed each briefly and kept whichever of 320 or more local disturbances lowered it, and r²SCAN+rVV10 relaxed it to zero stress. This record uses 2 of them.", "check_against_measurements": "We found no measured energy of solution or charge level to check these against. Ten ions' bonds in silica, two silicate glasses and As₂Se₃ were a mean of 3.7% from those in X-ray absorption, and mostly too long, which missed our mark of 3%. The measured ions have compensating charges nearby, which these lack, and six are in a glass of another composition.", "known_errors": "Cells scatter by a median 0.14 eV, and in 10 trials another seed's first search moved the stablest energy by a mean of 0.15 eV (each about 6% of a typical one), and at worst by 0.65 eV. In cells four times as large, 9 energies at charge +1 moved by a mean of 0.02 eV (about 1%), 16 at +2 by 0.10 eV (2%), and 10 at higher charges by 0.25 eV (5%), and at worst by 0.53 eV. About a tenth of charged sites have a potential that is centred away from the guest, and can be further off. VASP's r²SCAN, at the same structures, differed from 21 energies of solution by a mean of 0.04 eV (1.5%). A search twice as hard found a site over 0.1 eV lower for 16 of 81 charges, and ended that much higher for 3. Real films have rarer and deeper sites, and other defects, than a few small cells do, and their density may differ.", "film_alone": {"atoms_in_a_cell": {"O": 64, "Si": 16, "Zn": 32}, "density_g_per_cm3": 4.56, "r²SCAN_permittivity_at_Γ_as_a_median_of_three_cells": {"static": 9.92, "optical": 3.15}, "gap_at_Γ_eV": {"r²SCAN": 2.85, "r²SCAN+rVV10": 2.79, "PBEsol": 2.27, "HSE06": 4.15, "DD-PBE0": 5.62}}, "definitions": "An energy of solution is that of moving one atom from its own crystal (bcc K, relaxed in each semilocal method on a dense mesh), or from the vacuum, to the lowest site found in a cell. Any electrons go to or from the middle of that method's gap. A real contact sets another Fermi level, and each eV higher adds the charge × 1 eV, so a negative energy needn't mean that the metal dissolves. A charge is the whole cell's, and needn't be the guest's oxidation state. Its images are corrected by Kumagai and Oba's scheme. Charges from 0 to +1 were tried. A learned potential relaxed over 100 starts in a cell, in its voids and its bonds, and at each charge r²SCAN relaxed the lowest few and some others. The guest replaces no atom, so a slow reaction with the film could end lower. A charge has values only if r²SCAN leaves no loose electron, hole or spin in the film in at least half of the cells, though the film's own bonds may take up or give a pair of electrons. A level under 0 or over the gap lies in a band. Two of the film's atoms count as bonded up to 0.33 Å over their covalent radii's sum, unless both are Si, Ge, B or P and they share two or more N, O or C neighbours. A bond is listed as broken or made only if their distance also changes by over 0.5 Å, and a metal's contacts with metals, Si or Ge aren't listed.", "stablest_charge_at_mid-gap": {"r²SCAN": "+1", "r²SCAN+rVV10": "+1", "PBEsol": "+1", "HSE06": "+1", "DD-PBE0": "+1"}, "its_mean_energy_of_solution_eV": {"from_its_crystal": {"r²SCAN+rVV10": -2.81, "PBEsol": -2.56}, "from_the_free_atom": {"r²SCAN+rVV10": -3.73, "PBEsol": -3.48, "HSE06": -3.25, "DD-PBE0": -3.47}}, "references'_moments_μB": {"the_free_atom": 1.0}, "methods_agree_on": {"the_sign_from_its_crystal": true, "the_sign_from_the_free_atom": true}, "by_charge": {"+1": {"mean_from_its_crystal_eV": {"r²SCAN+rVV10": -2.81, "PBEsol": -2.56}, "mean_from_the_free_atom_eV": {"r²SCAN+rVV10": -3.73, "PBEsol": -3.48, "HSE06": -3.25, "DD-PBE0": -3.47}, "r²SCAN_lowest_sites": {"cell 1": {"from_its_crystal_eV": -2.92, "charge_correction_in_that_eV": 0.15, "film's_bonds_changed": {"broken": {"Zn–O": 8, "Si–O": 1}, "made": {"Zn–O": 5, "Si–O": 1}}, "neighbours_Å": "O 2.44, O 2.61, O 2.61, O 2.69, O 2.72, O 2.85, O 3.06", "guest's_Bader_charge_e": 0.86, "cell's_moment_μB": 0, "atoms_within_3.6_Å_of_the_guest_xyz": "O 1.40 1.42 -1.40; O -2.52 0.22 0.65; O -0.29 -1.37 2.21; O 2.39 -1.09 0.59; O -1.17 0.63 -2.38; O 0.60 -2.78 -0.11; Zn -2.69 0.21 -1.35; Si 2.06 -2.17 -0.56; O -1.07 1.56 2.40; Si -2.29 1.69 1.30; Zn 1.71 -1.37 2.39; O 2.02 -1.54 -2.03; O -1.94 2.67 0.05; Zn 2.46 0.29 -2.53"}, "cell 2": {"charge_correction_in_that_eV": 0.21, "film's_bonds_changed": "none", "neighbours_Å": "O 2.59, O 2.60, O 2.63, O 2.63, O 2.72, O 2.74, O 2.80, Zn 2.85, Zn 2.95, O 2.97, O 3.08", "guest's_Bader_charge_e": 0.83, "cell's_moment_μB": 0}}}}, "charges_with_no_value": {"0": "In r²SCAN an electron lies in the film, away from the guest, in most or all of the cells."}, "run_times": ["the guest's starting places, by geometry alone, 2 runs: 7 to 12 s each on 4 vCPUs (AMD EPYC).", "relaxations with a learned potential, and not DFT, 8 runs (113 atoms): 7 to 23 s each on one shared H100.", "relaxations at each charge, in r²SCAN at the searches' cutoff, in our DFT code, 2 runs (113 atoms): 329 to 438 s each on 8 vCPUs (AMD EPYC).", "single points in r²SCAN, then r²SCAN+rVV10, then PBEsol, with the search for lower states, in our DFT code, 4 runs (112 to 113 atoms): 65 to 88 s each on 8 vCPUs (AMD EPYC, Intel Xeon).", "single points in HSE06, then DD-PBE0, with the search for lower states, in our DFT code, 2 runs (112 atoms): 13 to 15 s each on one H200.", "relaxations at each charge, in r²SCAN at the searches' cutoff, in our DFT code: 6 s on 4 vCPUs (Intel Xeon).", "single points in HSE06, then DD-PBE0, with the search for lower states, in our DFT code (113 atoms): 183 s on 16 vCPUs (Intel Xeon).", "relaxations of the film with the guest taken out, in r²SCAN at the searches' cutoff, in our DFT code, 2 runs (112 atoms): 155 to 239 s each on 4 vCPUs (Intel Xeon).", "single points in r²SCAN, with the search for lower states, in our DFT code (112 atoms): 76 s on 8 vCPUs (AMD EPYC 9755).", "single points in HSE06, then DD-PBE0, with the search for lower states, in our DFT code (113 atoms): 15 s on one H100.", "the free atom in r²SCAN, in our DFT code (1 atoms): 40 s on 8 vCPUs (AMD EPYC).", "the free atom in r²SCAN+rVV10, in our DFT code (1 atoms): 37 s on 8 vCPUs (AMD EPYC).", "the free atom in PBEsol, in our DFT code (1 atoms): 19 s on 8 vCPUs (AMD EPYC).", "the free atom in HSE06, in our DFT code (1 atoms): 25 s on 8 vCPUs (AMD EPYC).", "the free atom in DD-PBE0, in our DFT code (1 atoms): 46 s on 8 vCPUs (AMD EPYC).", "the guest's own crystal, relaxed in r²SCAN, in our DFT code (1 atoms): 12 s on 8 vCPUs (AMD EPYC).", "the guest's own crystal, relaxed in r²SCAN+rVV10, in our DFT code (1 atoms): 15 s on 8 vCPUs (AMD EPYC).", "the guest's own crystal, relaxed in PBEsol, in our DFT code (1 atoms): 11 s on 8 vCPUs (AMD EPYC)."]}